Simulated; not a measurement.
{"formula": "TaS2", "space_group": "P6_3/mmc", "property": "Raman spectrum", "method": {"name": "harmonic modes at Γ, from force constants by displacements in r²SCAN+rVV10", "program": "The DFT code, with our own scripts for the modes and their symmetries", "known_error": "In our tests on 8 metals, half of 23 measured Raman lines were met within 2.1%, but three were 13 to 15% off."}, "notes": ["Only a few kinds of bond are examined in naming a mode's motion, so it may also stretch others.", "The lines' areas aren't calculated.", "Scattering by magnons is left out.", "A negative frequency is an imaginary one.", "The k-points can move a metal's low modes far: in our tests a denser mesh raised one by half in one metal, and made a large imaginary one real in another.", "The values leave out spin–orbit coupling.", "The remaining notes are on the crystal's structure and ground state.", "The magnetic orders were compared without spin–orbit coupling, which is strong on Ta, and can change which is lowest."], "caution": "Some of these results are doubtful; see the notes after them.", "structure": {"cell": {"a": 3.326, "c": 13.351}, "sites": [["Ta", "2c", "1/3", "2/3", 0.25], ["S", "4e", 0, 0, 0.1334]], "relaxed_in": "r²SCAN+rVV10", "starting_structure": "a calculated one from the Materials Project"}, "values": {"lines_allowed_by_symmetry": 4, "strongest_line_cm-1": null, "strongest_line_percent_of_area": null, "strongest_line_efficiency_1e-9_per_cm_per_sr": null, "total_efficiency_1e-9_per_cm_per_sr": null, "lines": [{"frequency_cm-1": -17, "symmetry": "E2g", "kinetic_energy_and_motion": "Ta 73%, S 27%"}, {"frequency_cm-1": 220, "symmetry": "E1g", "kinetic_energy_and_motion": "S 100%"}, {"frequency_cm-1": 278, "symmetry": "E2g", "kinetic_energy_and_motion": "S 73%, Ta 27%; stretches Ta–S"}, {"frequency_cm-1": 397, "symmetry": "A1g", "kinetic_energy_and_motion": "S 100%; stretches Ta–S"}], "optical_modes_by_where_symmetry_allows_them": {"Raman": "A1g + E1g + 2E2g", "infrared": "A2u + E1u", "neither Raman nor infrared": "2B1g + B2u + E2u"}}, "ground_state": {"method": "r²SCAN+rVV10", "program": "dft", "energy_above_hull_meV_per_atom": 26, "magnetic_order": "ferromagnetic", "kind_of_order_is_decided_in_this_method": false}, "notes_on_the_results": {"notes": ["In r²SCAN+rVV10 the crystal has no gap, so any laser would be in resonance.", "The lowest frequency is too near zero to tell whether the crystal would distort, since for such a vibration a real one under 34 cm⁻¹ can't be told from an imaginary one.", "Its harmonic spectrum, by frozen waves, has a mode of 17i cm⁻¹ at Γ, so the crystal may distort at 0 K, and all of this is for the undistorted structure. r²SCAN can invent an imaginary mode in a magnetic metal: in our test it gave a stable ferromagnet (hcp Co) a large one, in two programs.", "The remaining notes are on the crystal's structure and ground state.", "The crystal's relaxation moved far from the starting structure.", "The crystal lies 26 meV per atom above another structure of this formula, a measured one (COD 9007815) in space group P6_3/mmc too but with its atoms arranged differently.", "The magnetic order is undecided, since the lowest states are too close to rank with confidence. DFT often gives a metal weak moments that the real one lacks, so this one's may not be real.", "Spin–orbit coupling takes the ground state's largest spin moment from 0.31 to 0.18 μB."]}, "run_times": {"this_property": ["r²SCAN+rVV10 finite-difference Γ-point phonons with their ground state (6 atoms, 900 k-points, spin-polarised): 2.7 min on 16 vCPUs (AMD EPYC)."]}}